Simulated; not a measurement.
{"formula": "ScNiSb", "space_group": "F-43m", "property": "lattice thermal conductivity", "of": {"temperature_K": 300}, "method": {"name": "the phonons' Boltzmann equation with three-phonon, four-phonon and isotope scattering, and wave-like tunnelling between branches, on forces from r²SCAN", "program": "The DFT code, phono3py 4.13 and FourPhonon 1.3, with our own scripts for the force constants", "known_error": "In our test of r²SCAN near 300 K on 44 crystals that are bonded in three dimensions, it lay typically 13% above single crystals' measured values and 50% above polycrystals', and one in ten was off by a factor of 2."}, "notes": ["The crystal is taken as perfectly ordered, and any mixing of its elements on one kind of site, as in a solid solution, would usually lower the conductivity, and greatly if their masses differ widely.", "The conductivity is a mean over directions, for the perfect lattice as it is at 0 K, whether or not that survives to this temperature.", "The force constants were fitted to the forces in 78 randomly displaced supercells, with Born charges found by perturbation theory with r²SCAN.", "The strongest bonds set the cubic forces' share, which says little of a loosely held atom.", "The carriers' medians are weighted by the heat that each mode carries, and that of the free path needn't be the product of the other two. These medians follow whichever modes still carry the heat, so more scattering can raise them.", "Branches are counted from the lowest at each wavevector.", "The phonons' mesh has 4,913 wavevectors, and a listed mode's share of the heat is that of all its equivalent wavevectors together. The modes nearest Γ also stand for the longer waves that the mesh misses, so their shares, and those of the lowest frequencies, depend on the mesh.", "The grains' walls are taken to scatter every phonon.", "Wavevectors q are in the reciprocal axes of the conventional cell.", "The values leave out spin–orbit coupling."], "caution": "The crystal's structure or ground state is in some doubt; see the notes after the results.", "values": {"conductivity_W_per_m_K": 14, "isotopically_pure_conductivity_W_per_m_K": 15, "conductivity_in_100_nm_grains_W_per_m_K": 8.7, "frequency_below_which_heat_is_carried_in_100_nm_grains_cm-1": {"50%": 100, "90%": 148}, "percent_of_heat_by_the_lowest_three_branches_in_100_nm_grains": 91, "lattice_thermal_diffusivity_mm2_per_s": 7.0, "isochoric_heat_capacity_MJ_per_m3_K": 2.07, "heat_carriers": {"median_free_path_nm": 45, "median_speed_km_per_s": 2.9, "median_lifetime_ps": 17, "percent_of_heat_capacity_that_carries_half_the_heat": 2.7}, "frequency_below_which_heat_is_carried_cm-1": {"50%": 91, "90%": 136}, "percent_of_heat_by_frequency_cm-1": {"0 to 20": 3, "20 to 40": 17, "40 to 60": 9, "60 to 80": 12, "80 to 100": 20, "100 to 120": 21, "120 to 140": 9, "140 to 160": 3, "160 to 180": 1, "over 180": 5}, "percent_of_heat_by_branch": {"1": 27, "2": 32, "3": 36, "4": 1, "5": 1, "6": 1, "7 to 9": 2}, "modes_that_carry_the_most_heat": [{"branch": 3, "at": "q = (1/17, 1/17, 1/17)", "equivalent_wavevectors": 8, "frequency_cm-1": 31, "speed_km_per_s": 5.5, "lifetime_ps": 97, "percent_of_heat": 4.5}, {"branch": 3, "at": "q = (2/17, 0, 0)", "equivalent_wavevectors": 6, "frequency_cm-1": 37, "speed_km_per_s": 5.6, "lifetime_ps": 110, "percent_of_heat": 3.7}, {"branch": 2, "at": "q = (3/17, 1/17, 1/17)", "equivalent_wavevectors": 24, "frequency_cm-1": 35, "speed_km_per_s": 3.2, "lifetime_ps": 70, "percent_of_heat": 2.4}, {"branch": 3, "at": "q = (5/17, 3/17, 1/17)", "equivalent_wavevectors": 48, "frequency_cm-1": 100, "speed_km_per_s": 4.4, "lifetime_ps": 21, "percent_of_heat": 2.2}, {"branch": 1, "at": "q = (3/17, 1/17, 1/17)", "equivalent_wavevectors": 24, "frequency_cm-1": 34, "speed_km_per_s": 3.1, "lifetime_ps": 60, "percent_of_heat": 1.9}, {"branch": 3, "at": "q = (5/17, 1/17, 1/17)", "equivalent_wavevectors": 24, "frequency_cm-1": 91, "speed_km_per_s": 4.9, "lifetime_ps": 27, "percent_of_heat": 1.8}, {"branch": 3, "at": "q = (3/17, 1/17, 1/17)", "equivalent_wavevectors": 24, "frequency_cm-1": 59, "speed_km_per_s": 5.3, "lifetime_ps": 19, "percent_of_heat": 1.7}, {"branch": 2, "at": "q = (1/17, 1/17, 1/17)", "equivalent_wavevectors": 8, "frequency_cm-1": 19, "speed_km_per_s": 3.3, "lifetime_ps": 88, "percent_of_heat": 1.5}], "heat_capacity_weighted_anharmonic_linewidth_percent_of_frequency": 0.47, "cubic_forces_at_classical_thermal_displacements_percent_of_harmonic": 14, "four_phonon_percent_of_heat_carrying_phonons_scattering": 4, "tunnelling_percent_of_conductivity": 0}, "measured": ["Measured: thermal conductivity 8.1 W/(m K) (295 K, measured total)."], "structure": {"cell": {"a": 6.077}, "sites": [["Sc", "4a", 0, 0, 0], ["Ni", "4c", 0.25, 0.25, 0.25], ["Sb", "4b", 0.5, 0.5, 0.5]], "relaxed_in": "r²SCAN", "starting_structure": "a calculated one from the Materials Project"}, "ground_state": {"method": "r²SCAN", "program": "dft", "energy_above_hull_meV_per_atom": 0, "magnetic_order": "none"}, "notes_on_the_results": {"notes": ["The conductivity would be 5% higher without four-phonon scattering, and 1% lower in the relaxation-time approximation.", "Our own correction for the longest sound waves, which phono3py's mesh samples poorly, gives 7% of the conductivity.", "By the fitted force constants, the lowest optical mode at Γ is 200 cm⁻¹, with 58% of its kinetic energy on Ni and 40% on Sb; and the lowest mode of the waves that double the cell, at L, is 116 cm⁻¹, moving the atoms mostly across the wavevector, with 59% of its kinetic energy on Sb and 35% on Ni.", "A separate calculation of its harmonic spectrum, by frozen waves, found no imaginary mode at its own wavevectors.", "The remaining notes are on the crystal's structure and ground state.", "Without spin–orbit coupling, a narrow gap in r²SCAN of a compound of Sb, Te, Hg or Tl can be too wide as well as too narrow."]}, "run_times": {"this_property": ["Drawing of randomly displaced supercells: 1 s on 4 vCPUs (AMD EPYC).", "r²SCAN single point, 78 runs: from 14 s (18 atoms, 72 k-points) to 60 s (30 atoms, 36 k-points) on 16 vCPUs, summing to 33 min.", "r²SCAN single point, 4 runs (18 atoms, 48 k-points): 35 to 37 s each on 4 vCPUs (AMD EPYC), summing to 2.4 min.", "r²SCAN DFPT permittivity and Born charges with their ground state (3 atoms, 7×7×7 k-mesh, further k-points of its own for the field's response): 12 s on 4 vCPUs (AMD EPYC).", "phono3py and FourPhonon, phonon Boltzmann transport with three-phonon scattering and randomly sampled four-phonon processes, after a fit of force constants to given forces (3 atoms, 4,913 three-phonon q-points): 86 s on 16 vCPUs (AMD EPYC).", "Together these used 9.3 vCPU-hours."]}}